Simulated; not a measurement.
{"formula": "Fe3(PO4)2", "space_group": "P2_1/c", "property": "Bader charges", "method": {"name": "r²SCAN+U (U = 2.5 eV on Fe), with Bader's analysis of the density", "program": "our DFT code", "known_error": "In our tests on over 100 crystals, our DFT code's and VASP's mean charges of an element differed by 0.01 e in the median, and by about 0.3 e at most, in perchlorates, where our DFT code's match a calculation with all the electrons."}, "notes": ["A Bader charge is not an oxidation state: in a salt it's usually smaller, and in an alloy it also counts how the atoms share the space.", "Our own script averages the atoms' charges, and gives any maximum of the density on a bond between two like atoms of a non-metal or metalloid to those atoms.", "The remaining notes are on the crystal's structure and ground state.", "In our tests on oxides, the gap in r²SCAN with a U missed measured ones by 0.5 eV on average, and was about as often too wide as too narrow.", "r²SCAN+U can choose the wrong magnetic order, or give one to a crystal that really has none."], "caution": "The crystal's structure or ground state is in some doubt; see the notes after the results.", "values": {"mean_charges_e": {"Fe": 1.53, "P": 3.86, "O": -1.54}, "mean_basin_volumes_Å3": {"Fe": 10.4, "P": 2.8, "O": 14.4}}, "structure": {"cell": {"a": 6.053, "b": 4.806, "c": 10.444, "beta": 90.87}, "sites": [["Fe", "2a", 0, 0, 0], ["Fe", "4e", 0.2645, 0.0168, 0.7174], ["P", "4e", 0.2382, 0.5655, 0.8992], ["O", "4e", 0.0287, 0.7105, 0.8374], ["O", "4e", 0.2204, 0.2473, 0.8968], ["O", "4e", 0.2478, 0.6817, 0.0362], ["O", "4e", 0.4282, 0.6723, 0.8166]], "relaxed_in": "r²SCAN+U (U = 2.5 eV on Fe)", "starting_structure": "a measured one from the Crystallography Open Database"}, "ground_state": {"method": "r²SCAN+U", "program": "our DFT code", "energy_above_hull_meV_per_atom": 0, "magnetic_order": "ferrimagnetic", "kind_of_order_is_decided_in_this_method": false}, "notes_on_the_results": {"notes": ["The remaining notes are on the crystal's structure and ground state.", "The magnetic order is undecided, since the lowest states are too close to rank with confidence."]}, "run_times": {"this_property": ["Our DFT code, r²SCAN+U single point with Bader charges (26 atoms, 120 k-points, spin-polarised): 2.8 min on 16 vCPUs (AMD EPYC)."]}}